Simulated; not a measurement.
{"formula": "Mg2Ti", "space_group": "P-3m1", "property": "a calculation that gave no result", "of": {"calculation": "magnetocrystalline anisotropy", "settings": {"functional": "r2SCAN", "self-consistent": false}}, "method": {"name": "magnetocrystalline anisotropy, for the crystal as relaxed in r²SCAN", "program": "dft"}, "caution": "The crystal's structure or ground state is in some doubt; see the notes after the results.", "structure": {"cell": {"a": 3.071, "c": 14.984}, "sites": [["Mg", "2d", "1/3", "2/3", 0.0869], ["Mg", "2d", "1/3", "2/3", 0.739], ["Ti", "2d", "1/3", "2/3", 0.4281]], "relaxed_in": "r²SCAN", "starting_structure": "a calculated one from the Open Quantum Materials Database"}, "ground_state": {"method": "r²SCAN", "program": "dft", "energy_above_hull_meV_per_atom": 55, "magnetic_order": "antiferromagnetic", "kind_of_order_is_decided_in_this_method": false}, "notes_on_the_results": {"notes": ["The anisotropy is not settled, since the spins' response to spin–orbit coupling could not be solved.", "The remaining notes are on the crystal's structure and ground state.", "Learned potentials relaxed some other structures of this formula and put them higher, and DFT didn't calculate them, so one may still be lower.", "The magnetic order is undecided, since the lowest states are too close to rank with confidence. Only some starts reach its moments, and DFT often gives such a metal moments that the real one lacks, so this one's may not be real."]}, "run_times": {"this_calculation": ["r²SCAN single point with force-theorem magnetic anisotropy, stopped by an error (6 atoms, 288 k-points, spin-polarised): 19 s on 16 vCPUs (AMD EPYC)."]}}